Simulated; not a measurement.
{"formula": "Zr2MnIr3", "space_group": "R-3m", "property": "electric field gradients and quadrupole couplings", "method": {"name": "r²SCAN", "program": "dft", "known_error": "These runs use the DFT code's usual PAW data, as the ground state did."}, "notes": ["The gradients are for atoms at rest. Vzz is the tensor's principal value of largest size. A coupling is the size of eQVzz/h, for the isotope's tabulated quadrupole moment Q (Stone, IAEA, INDC(NDS)-0833, 2021).", "Spin–orbit coupling is left out, which can move the gradients at and beside Ir. In our tests it moved some heavy elements' by next to nothing, and Bi's in Bi₂Se₃ by over half.", "The gradients are those of the magnetic state, whose order, uneven filling of the orbitals or slight distortion can give a site a gradient or an asymmetry that the structure's symmetry forbids. Where it makes a site's atoms differ, the largest is given. An NQR line leaves out the hyperfine field of that order, which would split it.", "The remaining notes are on the crystal's structure and ground state.", "r²SCAN can give a metal moments that are too large, or that the real one lacks, and can choose the wrong order."], "caution": "Some of these results are doubtful; see the notes after them.", "structure": {"cell": {"a": 5.335, "c": 12.042}, "sites": [["Zr", "6c", 0, 0, 0.3726], ["Mn", "3a", 0, 0, 0], ["Ir", "9d", 0.5, 0, 0.5]], "relaxed_in": "r²SCAN", "starting_structure": "a guess, made by putting other elements into another crystal's structure, and relaxing or resizing it with learned potentials"}, "values": {"sites": {"Zr": {"Vzz_1e21_V_per_m2": 1.38, "asymmetry": 0.45, "isotope": "91Zr", "quadrupole_coupling_size_MHz": 5.87, "highest_NQR_line_MHz": 1.7}, "Mn": {"Vzz_1e21_V_per_m2": -4.55, "asymmetry": 0.12, "isotope": "55Mn", "quadrupole_coupling_size_MHz": 36.3, "highest_NQR_line_MHz": 10.9}, "Ir": {"Vzz_1e21_V_per_m2": -20.8, "asymmetry": 0.32, "isotope": "191Ir", "quadrupole_coupling_size_MHz": 410, "highest_NQR_line_MHz": 209}}}, "ground_state": {"method": "r²SCAN", "program": "dft", "energy_above_hull_meV_per_atom": 46, "magnetic_order": "antiferromagnetic"}, "notes_on_the_results": {"notes": ["By Löwdin's projections in the DFT code, Ir's d orbitals hold 7.98 electrons, and dxy + dx²−y² − (dxz + dyz)/2 − dz² is +0.11, with z along the axis of Vzz. These counts move charge from anions to cations, so they compare only between sites with like neighbours, and to about 0.03 electron. A positive imbalance makes Vzz more positive, but uneven p orbitals, which aren't counted, often outweigh it.", "The gradient at Ir is less sure than the known error says.", "At Zr and Mn, a coarser mesh of k-points may change the gradient by up to a quarter, or by 0.04 × 10²¹ V/m² where it is small."]}, "run_times": {"this_property": ["r²SCAN single point with electric field gradients (12 atoms, 1,014 k-points, spin-polarised): 4.5 min on 16 vCPUs (Intel Xeon).", "r²SCAN single point with electric field gradients on a coarser k-mesh as a check (12 atoms, 500 k-points, spin-polarised): 2.1 min on 16 vCPUs (Intel Xeon).", "r²SCAN single point (12 atoms, 500 k-points, spin-polarised): 40 s on 16 vCPUs (AMD EPYC).", "Together these used 1.9 vCPU-hours."]}}